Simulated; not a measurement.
{"formula": "ScCuSi", "space_group": "P2_1/m", "property": "optical response and colour of a metal", "method": {"name": "r²SCAN", "program": "dft", "known_error": "In our tests on 21 metals, its reflectance near 633 nm missed the measured one by 4 percentage points in the median, but by 19 to 28 in copper, TiN and AuAl₂, and in an earlier test by 38 in VN."}, "notes": ["The spectrum is that of independent particles, without local fields or spin–orbit coupling. The free electrons' damping isn't calculated, but taken as 0.1 eV. The transitions between bands are smeared by 0.1 eV, and their lifetimes, which would smooth peaks and dips, are left out.", "A reflectance is a flat surface's at normal incidence, and the colour is that of its mirror reflection in daylight. They and ε are means over polarisations. The film is free-standing and has that mean ε, and the sunlight is AM1.5G. The sphere is far smaller than the wavelength, and a value for a range is a mean over photon energy.", "r²SCAN puts the filled d bands of Cu too high, so any transitions from them begin too low, in a true metal by some tenths of an eV."], "caution": "Some of these results are doubtful; see the notes after them.", "values": {"unscreened_plasma_energy_of_free_electrons_eV": null, "polarisation_of_plasmon_and_onset": "none, as they are those of the mean ε", "lowest_plasmon_eV": null, "interband_onset_eV": null, "reflectance_percent": {"450 nm": 49, "550 nm": 53, "633 nm": 50, "650 nm": 50}, "permittivity_at_633_nm": {"ε1": 8.3, "ε2": 21}, "interband_ε2": {"0.5 eV": 36, "0.75 eV": 26, "1 eV": 23, "1.25 eV": 23, "1.5 eV": 25, "2 eV": 22, "3 eV": 14, "5 eV": 9.2}, "colour_CIELAB": {"L*": 77, "a*": -2, "b*": 2, "C*": 3}, "sunlight_absorbed_by_an_opaque_piece_percent": 49, "daylight_through_a_10_nm_film_percent": 20, "width_of_hyperbolic_range_eV": 0.0, "absorption_of_a_small_sphere_in_water_um2_per_um3": {"400 to 700 nm": 13, "700 to 1350 nm": 4.0}, "mean_interband_ε2_from_800_to_2500_nm": 25}, "structure": {"cell": {"a": 6.44, "b": 3.952, "c": 10.931, "beta": 90.05}, "sites": [["Sc", "2e", 0.0022, 0.25, 0.198], ["Sc", "2e", 0.5067, 0.25, 0.1286], ["Sc", "2e", 0.663, 0.25, 0.423], ["Cu", "2e", 0.0077, 0.25, 0.5896], ["Cu", "2e", 0.1577, 0.25, 0.9578], ["Cu", "2e", 0.6569, 0.25, 0.7058], ["Si", "2e", 0.2332, 0.25, 0.4068], ["Si", "2e", 0.2792, 0.25, 0.7479], ["Si", "2e", 0.7741, 0.25, 0.9258]], "relaxed_in": "r²SCAN", "starting_structure": "a calculated one from the Alexandria database"}, "ground_state": {"method": "r²SCAN", "program": "dft", "energy_above_hull_meV_per_atom": 0, "magnetic_order": "none"}, "notes_on_the_results": {"notes": ["In this method it is a semimetal, whose few free carriers depend on how the Fermi level is smeared. Their plasma energy comes out about 1.4 eV (1.9 along b, 1.3 at 5° from c and 1.0 nearly perpendicular to the bc plane), which is too rough to count as a value, and the plasmon gets none either.", "The mean ε₂ of the transitions between bands is already over 1 at 0.3 eV, the lowest energy that is looked at, so no onset is given.", "At 633 nm, depending on the polarisation, the reflectance runs from 49 to 53%, a contrast of 4 points.", "The absorption of a small sphere of it in water has no strong, clear peak between 0.5 and 5 eV, but rises to 51 μm² per μm³ by 5 eV. The sphere's plasmon needs ε₁ near −3.5 and a small ε₂.", "From 2.23 eV to 5.15 eV, ε₁ is negative for one polarisation and positive for another, and that is the widest of several such stretches. But to count as hyperbolic it has to be larger in size than ε₂ in both, and no such range is 0.05 eV wide. Within that stretch it comes nearest at 2.62 eV, where ε is −3.9 + 20i at 6° from c and 3.3 + 17i along b."]}, "run_times": {"this_property": ["r²SCAN single point with independent-particle optics (18 atoms, 210 k-points, 105-point k-mesh for the optics, 217 bands, k·p interpolation between the k-points): 54 s on 16 vCPUs (Intel Xeon)."]}}